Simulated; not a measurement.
{"formula": "Hf6Al2N", "space_group": "Fm-3m", "property": "optical response and colour of a metal", "method": {"name": "r²SCAN", "program": "dft", "known_error": "In our tests on 21 metals, its reflectance near 633 nm missed the measured one by 4 percentage points in the median, but by 19 to 28 in copper, TiN and AuAl₂, and in an earlier test by 38 in VN."}, "notes": ["The spectrum is that of independent particles, without local fields or spin–orbit coupling. The free electrons' damping isn't calculated, but taken as 0.1 eV. The transitions between bands are smeared by 0.1 eV, and their lifetimes, which would smooth peaks and dips, are left out.", "A reflectance is a flat surface's at normal incidence, and the colour is that of its mirror reflection in daylight. They and ε are means over polarisations. The film is free-standing and has that mean ε, and the sunlight is AM1.5G. The sphere is far smaller than the wavelength, and a value for a range is a mean over photon energy. The dip is the lowest clear local minimum from 390 to 750 nm, and its place is only rough.", "The lowest plasmon is taken as the first energy at which ε₁ rises through zero with an ε₂ under 2, or under 5 if that zero is sharp. The strongest peak of energy loss can lie far higher. Over 8 eV ε₁ often grazes zero, so the plasmon can be many eV wide, and another zero could have counted. Its energy hasn't been tested against measurement."], "structure": {"cell": {"a": 8.74}, "sites": [["Hf", "24e", 0.2551, 0, 0], ["Al", "8c", 0.25, 0.25, 0.25], ["N", "4a", 0, 0, 0]], "relaxed_in": "r²SCAN", "starting_structure": "a calculated one from the Alexandria database"}, "values": {"unscreened_plasma_energy_of_free_electrons_eV": 2.26, "lowest_plasmon_eV": 14.85, "interband_onset_eV": null, "reflectance_percent": {"450 nm": 51, "550 nm": 45, "633 nm": 54, "650 nm": 54}, "permittivity_at_633_nm": {"ε1": -1.7, "ε2": 18}, "dip_in_reflectance": {"wavelength_nm": 500, "reflectance_percent": 44}, "interband_ε2": {"0.5 eV": 57, "0.75 eV": 44, "1 eV": 48, "1.25 eV": 39, "1.5 eV": 27, "2 eV": 17, "3 eV": 15, "5 eV": 10}, "plasmonic_quality_−ε1/ε2_at_633_nm": 0.09, "colour_CIELAB": {"L*": 74, "a*": 7, "b*": -3, "C*": 8}, "sunlight_absorbed_by_an_opaque_piece_percent": 44, "daylight_through_a_10_nm_film_percent": 29, "absorption_of_a_small_sphere_in_water_um2_per_um3": {"400 to 700 nm": 15, "700 to 1350 nm": 4.8}, "mean_interband_ε2_from_800_to_2500_nm": 43}, "ground_state": {"method": "r²SCAN", "program": "dft", "energy_above_hull_meV_per_atom": 108, "magnetic_order": "none"}, "notes_on_the_results": {"notes": ["The mean ε₁ first rises through zero at 0.32 eV, but with an ε₂ of 81 that is too damped to count as a plasmon. The lowest zero that is sharp, or has little loss, is the plasmon at 14.85 eV.", "Up to 8 eV, the mean ε₂ of the transitions between bands has a local peak of 19 at 2.8 eV. It is already over 1 at 0.3 eV, the lowest energy that is looked at, so no onset is given. A clear window, in which it stays under 1 just above the plasmon, is looked for only where the plasmon lies under 5 eV.", "Between 0.5 and 5 eV, a small sphere of it in water absorbs with its most prominent peak at 4.64 eV, where its cross-section for each volume is 59 μm² per μm³ and ε is −0.97 + 7.6i. The sphere's plasmon needs ε₁ near −3.5 and a small ε₂."]}, "run_times": {"this_property": ["r²SCAN single point with independent-particle optics (9 atoms, 7×7×7 k-mesh, 163 bands, k·p interpolation between the k-points): 43 s on 4 vCPUs (AMD EPYC)."]}}